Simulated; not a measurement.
{"formula": "Sc4CBi2", "space_group": "I4/mmm", "property": "optical response and colour of a metal", "method": {"name": "r²SCAN", "program": "dft", "known_error": "In our tests on 21 metals, its reflectance near 633 nm missed the measured one by 4 percentage points in the median, but by 19 to 28 in copper, TiN and AuAl₂, and in an earlier test by 38 in VN."}, "notes": ["The spectrum is that of independent particles, without local fields or spin–orbit coupling. The free electrons' damping isn't calculated, but taken as 0.1 eV. The transitions between bands are smeared by 0.1 eV, and their lifetimes, which would smooth peaks and dips, are left out.", "A reflectance is a flat surface's at normal incidence, and the colour is that of its mirror reflection in daylight. They and ε are means over polarisations. The film is free-standing and has that mean ε, and the sunlight is AM1.5G. The sphere is far smaller than the wavelength, and a value for a range is a mean over photon energy.", "These are the figures of the magnetic order that is given, and can change much with that order. The plasma energy and colour can be far off if the moments are false.", "The lowest plasmon is taken as the first energy at which ε₁ rises through zero with an ε₂ under 2, or under 5 if that zero is sharp. The strongest peak of energy loss can lie far higher. Over 8 eV ε₁ often grazes zero, so the plasmon can be many eV wide, and another zero could have counted. Its energy hasn't been tested against measurement."], "caution": "The crystal's structure or ground state is in some doubt; see the notes after the results.", "values": {"unscreened_plasma_energy_of_free_electrons_eV": 2.56, "least_unscreened_plasma_energy_over_polarisations_eV": 1.99, "polarisation_of_plasmon_and_onset": "across c", "lowest_plasmon_eV": 15.01, "interband_onset_eV": null, "reflectance_percent": {"450 nm": 40, "550 nm": 35, "633 nm": 34, "650 nm": 33}, "permittivity_at_633_nm": {"ε1": 7.9, "ε2": 8.8}, "interband_ε2": {"0.5 eV": 39, "0.75 eV": 32, "1 eV": 21, "1.25 eV": 13, "1.5 eV": 6.8, "2 eV": 8.9, "3 eV": 13, "5 eV": 10}, "colour_CIELAB": {"L*": 66, "a*": 0, "b*": -5, "C*": 5}, "sunlight_absorbed_by_an_opaque_piece_percent": 57, "daylight_through_a_10_nm_film_percent": 40, "width_of_hyperbolic_range_eV": 0.0, "absorption_of_a_small_sphere_in_water_um2_per_um3": {"400 to 700 nm": 11, "700 to 1350 nm": 9.6}, "mean_interband_ε2_from_800_to_2500_nm": 21}, "structure": {"cell": {"a": 4.503, "c": 15.111}, "sites": [["Sc", "4c", 0, 0.5, 0], ["Sc", "4e", 0, 0, 0.1494], ["C", "2a", 0, 0, 0], ["Bi", "4e", 0, 0, 0.3529]], "relaxed_in": "r²SCAN", "starting_structure": "a calculated one from the Open Quantum Materials Database"}, "ground_state": {"method": "r²SCAN", "program": "dft", "energy_above_hull_meV_per_atom": 0, "magnetic_order": "ferromagnetic", "kind_of_order_is_decided_in_this_method": false}, "notes_on_the_results": {"notes": ["The free electrons' plasma energy is 2.56 eV (2.8 across c and 2.0 along c). The plasmon is given for light polarised across c, where the crystal conducts best. That polarisation's ε₁ first rises through zero at 1.50 eV, but with an ε₂ of 6.1 that is too damped to count as a plasmon. The lowest zero that is sharp, or has little loss, is the plasmon at 15.01 eV.", "Up to 8 eV, the mean ε₂ of the transitions between bands has a local peak of 14 at 3.4 eV. For light polarised across c, the ε₂ of the transitions between bands is already over 1 at 0.3 eV, the lowest energy that is looked at, so no onset is given. A clear window, in which it stays under 1 just above the plasmon, is looked for only where the plasmon lies under 5 eV.", "At 633 nm, depending on the polarisation, it reflects 32% across c and 38% along c, a contrast of 6 points.", "Between 0.5 and 5 eV, a small sphere of it in water absorbs with its most prominent peak at 1.44 eV, where its cross-section for each volume is 18 μm² per μm³ and ε is −2.4 + 6.5i for the polarisation that absorbs most. By 5 eV that cross-section has risen further, to 51. The sphere's plasmon needs ε₁ near −3.5 and a small ε₂.", "From 0.48 eV to 1.50 eV, ε₁ is negative for one polarisation and positive for another, and that is the widest of several such stretches. But to count as hyperbolic it has to be larger in size than ε₂ in both, and no such range is 0.05 eV wide. Within that stretch it comes nearest at 1.39 eV, where ε is −4.6 + 7.6i across c and 6.1 + 10i along c.", "The remaining notes are on the crystal's structure and ground state.", "The magnetic order is undecided, since the lowest states are too close to rank with confidence. DFT often gives a metal weak moments that the real one lacks, so this one's may not be real."]}, "run_times": {"this_property": ["r²SCAN single point with independent-particle optics (7 atoms, 576 k-points, 64 empty bands, spin-polarised): 26 min on 4 vCPUs (AMD EPYC)."]}}